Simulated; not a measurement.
{"formula": "Fe2CoAlC", "space_group": "P4/mmm", "property": "orbital make-up of the electronic states", "method": {"name": "r²SCAN, with Löwdin's projections of the states", "program": "our DFT code", "known_error": "In our tests on 61 crystals, our DFT code and VASP agreed within 0.05 eV on a centre and 1 point on a share nine times in ten, but another choice of orbitals often changes a share by 10 to 60% of itself, and typically moves a centre by 0.1 eV, or by 0.3 for an early metal's d and 0.7 for a metal's p."}, "notes": ["Our DFT code projects the states on free atoms' orbitals, made orthogonal by Löwdin's method, and our own script averages over energy, so counts and shares are approximate.", "A shell's centre is the mean energy of the middle 80% of its filled states, over all its element's atoms, and its marks are the means around their 10% and 90% points. Its count includes its share of the bonds, so a formally empty shell has one too.", "Energies are from the Fermi level, and states are counted down to −12 eV, or −17 for Al 3p and C 2p. A shell may have gaps between its marks, so its centre is a mean and needn't be a level. Weight in a distant band can pull a mark far out, and the centre too.", "Densities of states are of both spins, and are converged to about 5%, except beside narrow peaks and in dips. Those at the Fermi level are averaged over about 0.1 eV, so beside a steep edge they take in its tail.", "The rest of the states lies in shells that aren't named, such as most elements' outer s, or in no orbital, as between the atoms. Most metals' empty p shells aren't projected on, so their neighbours' counts and shares take in part of that weight.", "The remaining notes are on the crystal's structure and ground state.", "r²SCAN puts the magnetic metals Cr, Fe and Co too low in energy beside many of their compounds, so one that has been made can seem unstable, most of all where that element is among its competing phases.", "r²SCAN can give a metal moments that are too large, or that the real one lacks, and can choose the wrong order."], "caution": "The crystal's structure or ground state is in some doubt; see the notes after the results.", "values": {"filled_shells": {"Fe 3d": {"electrons_per_atom": 6.7, "centre_eV": -2.68, "lower_mark_eV": -5.4, "upper_mark_eV": -0.7}, "Co 3d": {"electrons_per_atom": 7.7, "centre_eV": -2.55, "lower_mark_eV": -5.2, "upper_mark_eV": -0.7}, "Al 3p": {"electrons_per_atom": 2.5, "centre_eV": -3.87, "lower_mark_eV": -7.5, "upper_mark_eV": -1.4}, "C 2p": {"electrons_per_atom": 3.5, "centre_eV": -5.8, "lower_mark_eV": -7.9, "upper_mark_eV": -2.8}}, "states_at_the_fermi_level_per_eV_per_atom": 0.59, "mean_states_per_eV_per_atom_in_ranges_from_the_fermi_level": {"−1.5 to 0 eV": 0.84, "−0.3 to 0 eV": 0.55, "0 to 0.3 eV": 0.54, "0 to 1.5 eV": 0.58}, "shares_at_the_fermi_level_percent": {"Fe 3d": 52, "Co 3d": 37, "Al 3p": 4, "C 2p": 3, "the rest": 5}, "states_at_the_fermi_level_per_eV_per_atom_of_its_element": {"Fe 3d": 0.76, "Co 3d": 1.08, "Al 3p": 0.11, "C 2p": 0.086}}, "structure": {"cell": {"a": 3.789, "c": 3.77}, "sites": [["Fe", "2e", 0, 0.5, 0.5], ["Co", "1a", 0, 0, 0], ["Al", "1c", 0.5, 0.5, 0], ["C", "1b", 0, 0, 0.5]], "relaxed_in": "r²SCAN", "starting_structure": "a calculated one from the Alexandria database"}, "ground_state": {"method": "r²SCAN", "program": "our DFT code", "energy_above_hull_meV_per_atom": 200, "magnetic_order": "antiferromagnetic"}, "notes_on_the_results": {"notes": ["Within 1.5 eV of the Fermi level the density of states, per eV and atom and averaged over about 0.1 eV, is highest (1.34) at −1.30 eV. Within 1.5 eV of the Fermi level it is lowest (0.33) at +0.80 eV.", "The remaining notes are on the crystal's structure and ground state.", "In its magnetic order, a distortion strains the crystal by up to 2.5%, which is averaged out in the structure that is given."]}, "run_times": {"this_property": ["Our DFT code, r²SCAN single point with density of states (10 atoms, 8×8×8 k-mesh, 15×15×15 k-mesh for the density of states, spin-polarised): 64 s on 16 vCPUs (AMD EPYC)."]}}